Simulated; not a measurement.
{"formula": "C15H20BrNO3", "space_group": "P2_1", "property": "refractive index and optical absorption", "method": {"name": "r²SCAN+rVV10 by independent particles, moved to HSE06's gap, without excitons, local fields, phonons or spin–orbit coupling", "program": "dft", "known_error": "In our tests on three crystals of molecules or rare-gas atoms the refractive index was 6 to 9% too high, partly because their relaxed cells are denser than the measured ones."}, "notes": ["Local fields, which are strong in a molecule or a molecular ion, would lower the index most along its bonds, and can halve the birefringence, though they hardly changed a carbonate's.", "The onsets rest on HSE06's gap, which is too narrow in such crystals, and leave out excitons, which lower a real edge and so take back much of that error, or reverse it. In our two tests, that gap lay 0.3 and 0.4 eV above the measured edge of absorption.", "Coordinates of k are in the reciprocal axes of the conventional cell.", "The remaining notes are on the crystal's structure and ground state.", "In a crystal of molecules, the gap in r²SCAN+rVV10 was typically 35 to 45% narrower than by G₀W₀ in our tests."], "structure": {"cell": {"a": 8.252, "b": 10.349, "c": 8.891, "beta": 107.94}, "sites": [["C", "2a", 0.0041, -0.0004, 0.2474], ["C", "2a", 0.0539, 0.4373, 0.9143], ["C", "2a", 0.0474, 0.5879, 0.3491], ["C", "2a", 0.0578, 0.8708, 0.6355], ["C", "2a", 0.0856, 1, 0.6778], ["C", "2a", 0.1082, 0.3299, 0.4378], ["C", "2a", 0.1947, 0.0256, 0.3006], ["C", "2a", 0.2121, 0.5462, 0.4269], ["C", "2a", 0.2219, 0.8572, 0.1088], ["C", "2a", 0.2432, 0.4173, 0.473], ["C", "2a", 0.298, 0.3545, 0.1016], ["C", "2a", 0.2931, 0.9059, 0.2797], ["C", "2a", 0.3124, 0.7392, 0.0754], ["C", "2a", 0.4212, 0.3681, 0.5444], ["C", "2a", 0.4654, 0.5355, 0.7535], ["H", "2a", 0.0297, 0.4335, 0.6712], ["H", "2a", 0.0228, 0.6866, 0.3078], ["H", "2a", 0.0419, 0.5042, 1.0076], ["H", "2a", 0.0665, 0.5895, 0.7555], ["H", "2a", 0.1638, 0.8041, 0.6566], ["H", "2a", 0.1334, 0.2296, 0.4716], ["H", "2a", 0.2238, 0.277, 0.1316], ["H", "2a", 0.2229, 0.105, 0.2314], ["H", "2a", 0.24, 0.056, 0.424], ["H", "2a", 0.2282, 0.9352, 0.0267], ["H", "2a", 0.254, 0.7063, 0.9541], ["H", "2a", 0.3096, 0.434, 0.1854], ["H", "2a", 0.2752, 0.8285, 0.3566], ["H", "2a", 0.3169, 0.6145, 0.4495], ["H", "2a", 0.3065, 0.6605, 0.1556], ["H", "2a", 0.3321, 0.5207, 0.7424], ["H", "2a", 0.4246, 0.3195, 0.1094], ["H", "2a", 0.446, 0.7621, 0.092], ["H", "2a", 0.4845, 0.6309, 0.7091], ["H", "2a", 0.4641, 0.0301, 0.1209], ["O", "2a", 0.0468, 0.8253, 0.0822], ["O", "2a", 0.2212, 0.3976, 0.9437], ["O", "2a", 0.4685, 0.2738, 0.4836], ["N", "2a", 0.4757, 0.9326, 0.3294], ["Br", "2a", 0.3119, 0.0608, 0.7702]], "relaxed_in": "r²SCAN+rVV10", "starting_structure": "a measured one from the Crystallography Open Database"}, "values": {"refractive_index_at_long_wavelengths": 1.68, "electronic_permittivity": 2.83, "refractive_index_at_589_nm": 1.71, "refractive_index_at_589_nm_by_polarisation": {"at 11° from c": 1.59, "along b": 1.72, "at 29° from a": 1.82}, "birefringence_at_long_wavelengths": 0.206, "birefringence_at_589_nm": 0.23, "abbe_number": 33, "onset_of_direct_absorption_at_1_per_μm_eV": 4.64, "onset_above_band_gap_eV": 0.03, "onset_of_direct_absorption_at_10_per_μm_eV": 4.77, "direct_absorption_at_589_nm_per_μm": 0, "efficiency_of_an_ideal_solar_cell_0.5_μm_thick_by_direct_absorption_percent": 0.0}, "ground_state": {"method": "r²SCAN+rVV10", "program": "dft", "energy_above_hull_meV_per_atom": 202, "magnetic_order": "none"}, "notes_on_the_results": {"notes": ["Every transition is moved up by 1.01 eV, which makes the least direct gap 4.64 eV, as in HSE06. The band gap in HSE06 is 4.61 eV, and without phonons nothing is absorbed between the two.", "The transition across r²SCAN+rVV10's least direct gap, at the zone-boundary point k = (0.5, 0, 0), is weak: its Kane energy 2|p|²/m is 0.05 eV, as a mean over polarisations. The first transition at that point whose mean Kane energy is 1 eV or more lies 1.03 eV higher.", "Some polarisation reaches 1 per μm at 4.64 eV, and at 4.82 eV all of them do, a spread of 0.18 eV. The first polarisation lies at 52° from c and the last at 34° from a, 90° apart.", "Up to 12 eV, the mean ε₂, smoothed by 0.1 eV, has 5 peaks, of which the lowest in energy and the most prominent are 1.9 at 5.1 eV, 2.0 at 6.0 eV, 2.0 at 6.5 eV and 2.0 at 9.3 eV.", "The remaining notes are on the crystal's structure and ground state.", "Its volume ends 8% smaller than in the measured structure from which it began. The calculation leaves out thermal and zero-point expansion."]}, "run_times": {"this_property": ["HSE06 single point with band energies (80 atoms, 8 k-points, bands at 4 k-points): 85 s on 32 vCPUs (Intel Xeon).", "r²SCAN+rVV10 single point with independent-particle optics (80 atoms, 24 k-points, 292 bands, k·p interpolation between the k-points): 52 s on 16 vCPUs (AMD EPYC).", "r²SCAN+rVV10 single point with independent-particle optics (80 atoms, 24 k-points, 1 k-point for the optics, 117 empty bands): 42 s on 16 vCPUs (AMD EPYC).", "Together these used 70 vCPU-minutes."]}}